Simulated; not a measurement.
{"title": "Dissociative adsorption, on bare Pd(111): MoO₂Cl₂ dissociates at its bond to Cl", "sort": "dissociative adsorption", "process": "Steps of this sort occur in chemical vapour and atomic layer deposition. These molecules and this surface are one of many combinations that were calculated for comparison, and need not be a working process.", "equation": "MoO₂Cl₂ → MoO₂Cl* + Cl*", "notation": "A star marks what is bound to the surface.", "surface": "bare Pd(111)", "molecules": ["MoO₂Cl₂, dichlorodioxomolybdenum"], "series": [{"series": "on several surfaces: MoO₂Cl₂ dissociates at its bond to Cl", "what_changes": "the surface", "here": "bare Pd(111)"}, {"series": "on bare Pd(111): a precursor of Mo dissociates at its bond to Cl", "what_changes": "the rest of the precursor", "here": "MoO₂Cl₂"}], "method": {"slab": "The slab was cut from the bulk crystal, with 4 atomic layers. The lowest 2 are held at the bulk's places. The cell has r²SCAN+rVV10's own lattice constants. For this record DFT relaxed all but the 32 held atoms of the slab's 64 (Pd₆₄), in a periodic cell of 11.00 by 11.00 Å at 120° (1.05 nm²) that is 27.5 Å high.", "dft": "Plane-wave PAW DFT in our DFT code, with a cutoff of 540 eV (around which the plane waves fade out), a 3×3 mesh of k-points shifted from Γ by 0.5 and 0.5 of a step, Gaussian smearing of 0.2 eV and a dipole correction. Each gas is one molecule in a box, at the same cutoff. Structures were converged on r²SCAN+rVV10's own forces, to 0.03 eV/Å unless a doubt says otherwise, by our optimiser, in which a learned potential only chooses the next point. Each energy is then a single point with a search for lower electronic states, magnetic ones included. That search keeps the metal's magnetic order.", "search": "Paths were searched with the potential PET-MAD (PET-MAD-S 1.6, learned from r²SCAN without spin), with D3(BJ) added. From 6 choices of reacting atoms it relaxed 160 poses with the bonds half made, tried to climb from 32 of them to saddles, and drove the bonds from 20 other starts, and found 17 paths, repeats included. The choices were of these sorts: over one Pd atom; with the molecule's Mo brought to a Pd atom bonded to nine Pd, and its Cl to a Pd atom bonded to nine Pd; with only the ligand brought to a Pd atom bonded to nine Pd. A second learned potential made 169 further searches for saddles and relaxed 200 poses of the adsorbed gas. The path that is given began as the second potential's proposal. 4 of the lowest paths were then tried in DFT. The record gives one that runs downhill from the gas if there is one, and otherwise the lowest, preferring those without side reactions. Each saddle has a negative curvature in DFT, and was followed down on both sides. A lower path, or another reaction altogether, may exist. Any barrier between the gas and the path's start wasn't searched for in DFT.", "zero_point_terms": "They are harmonic, from the vibrations of 6 atoms at and around the reacting bonds, with all the others held. Each is for r²SCAN+rVV10's own states, and needn't suit a method whose value is between others."}, "known_errors": ["This sort of step missed our check against measurements. Against 10 barriers from the gas to the dissociation of H₂, CH₄ and NH₃ on elemental metals, derived from experiments, r²SCAN+rVV10 was off by 0.34 eV on average (55% of their mean size), and too low in 9. Of 24 differences over 0.3 eV between those cases, r²SCAN+rVV10 had the right sign in 24, and was off by 0.26 eV (35%) on average. Most of the references are for a rigid face, where ours relaxes. That of H₂ on Ru is on the way in from the gas, where ours is a later saddle. No precursor was checked.", "In 97 random steps of this kind, searched with one potential, a second search with twice the tries found a path more than 0.1 eV lower, or one with no barrier, in 16, where barriers averaged 0.9 eV. Three slower ones hadn't ended, and neither search can find a mechanism that wasn't among its routes.", "On our structures, mostly of non-metals, VASP's single points repeated 133 of r²SCAN+rVV10's barriers to 0.008 eV on average (1% of their mean size), and 159 reaction energies to 0.012 eV (1%). A finer k-mesh moved such values by under 0.01 eV on average (under 1%), and by 0.17 eV at most.", "Energies are electronic ones, extrapolated to no smearing, with no zero-point, thermal or entropy terms and no spin–orbit coupling. They hold for this slab and coverage, and the slab's size wasn't varied for this case."], "doubts": ["Some of these results are doubtful; see the notes after them."], "reacting_bonds": {"site_and_mechanism": "with only the ligand brought to a Pd atom bonded to nine Pd", "bonds_to_break": ["Mo65–Cl69"], "pairs_that_the_search_drew_together": ["Cl69–Pd53"]}, "outcome": "One saddle was found on the path.", "values": [{"quantity": "barrier", "definition": "The energy of the saddle less that of the path's start.", "eV": {"r²SCAN+rVV10": 0.01, "rev-vdW-DF2": 0.0, "RPBE": 0.01}, "agreement": "The slab's 2 methods with dispersion span 0.01 eV.", "zero_point_term_to_add_eV": {"r²SCAN+rVV10": 0.0}}, {"quantity": "saddle's energy from the gas", "definition": "The energy of the saddle less that of the reactants apart. It's negative where the saddle lies below the gas's level.", "eV": {"r²SCAN+rVV10": -1.66, "rev-vdW-DF2": -1.21, "RPBE": 0.32}, "zero_point_term_to_add_eV": {"r²SCAN+rVV10": -0.01}}, {"quantity": "reverse barrier", "definition": "The energy of the saddle less that of the path's end.", "eV": {"r²SCAN+rVV10": 0.47, "rev-vdW-DF2": 0.42, "RPBE": 0.34}, "agreement": "The slab's 2 methods with dispersion span 0.05 eV, or 11% of r²SCAN+rVV10's value.", "zero_point_term_to_add_eV": {"r²SCAN+rVV10": 0.0}}, {"quantity": "largest rise", "definition": "Each method's own largest rise from one state to a later one, between the reactants and the products, among the states that it calculated. In r²SCAN+rVV10 it's from the path's start to the saddle.", "eV": {"r²SCAN+rVV10": 0.01, "rev-vdW-DF2": 0.0, "RPBE": 0.32}, "agreement": "The slab's 2 methods with dispersion span 0.01 eV.", "zero_point_term_to_add_eV": {"r²SCAN+rVV10": 0.0}}, {"quantity": "adsorption energy", "definition": "The energy of the path's start less that of the reactants apart. It's negative where the gas binds, before it reacts. Only places near the reacting sites were searched.", "eV": {"r²SCAN+rVV10": -1.67, "rev-vdW-DF2": -1.22, "RPBE": 0.32}, "zero_point_term_to_add_eV": {"r²SCAN+rVV10": -0.01}}, {"quantity": "reaction energy", "definition": "The energy of the path's end less that of the reactants apart. It's negative where the step releases energy. The product is the minimum in which this path ends, and may not be the lowest.", "eV": {"r²SCAN+rVV10": -2.13, "rev-vdW-DF2": -1.63, "RPBE": -0.01}, "zero_point_term_to_add_eV": {"r²SCAN+rVV10": -0.01}}, {"quantity": "reaction energy to the lowest product found", "definition": "The same equation's energy, to the lowest product of a separate search over sites and conformers, which a learned potential proposed and DFT relaxed. No path to that product was calculated. This case's series take this value. Its route or site, before it relaxed: over one Pd atom. In it Mo65 is bonded to O67, O66, Cl69, Pd60, Pd56 and Pd57; Cl68 is bonded to Pd49, Pd54 and Pd50.", "eV": {"r²SCAN+rVV10": -2.26, "rev-vdW-DF2": -1.76, "RPBE": -0.14}}], "rate_constants": {"about": "log₁₀ of rates in s⁻¹ over one saddle at one site, by harmonic transition-state theory. Each takes its method's energies, and r²SCAN+rVV10's quantum vibrations of the atoms that the zero-point terms cover, with those under 50 cm⁻¹ raised to that. The spread is that of the methods with dispersion. It isn't the whole error, since tunnelling, other paths, anharmonic motion and the other atoms' entropy are left out. None is given where a barrier is too low for the theory, or from a molecule that the method binds by under 3kT. They haven't been checked against measurements, and aren't rates of growth or etching.", "tables": [{"of": "Backwards from the path's end over the saddle.", "rates": [{"celsius": 100, "log10_per_second": {"r²SCAN+rVV10": 5.6, "rev-vdW-DF2": 6.2, "RPBE": 7.4}, "spread_in_decades": 0.6}, {"celsius": 200, "log10_per_second": {"r²SCAN+rVV10": 6.9, "rev-vdW-DF2": 7.5, "RPBE": 8.4}, "spread_in_decades": 0.6}, {"celsius": 300, "log10_per_second": {"r²SCAN+rVV10": 7.8, "rev-vdW-DF2": 8.3, "RPBE": 9.0}, "spread_in_decades": 0.5}, {"celsius": 400, "log10_per_second": {"r²SCAN+rVV10": 8.4, "rev-vdW-DF2": 8.8, "RPBE": 9.5}, "spread_in_decades": 0.4}]}]}, "notes": ["In the potential, 17 of the 17 paths that were found reached the product with no saddle.", "In rev-vdW-DF2 the atoms' moments differ much from r²SCAN+rVV10's in the surface before the step, the path's start, the saddle and the path's end.", "In RPBE the atoms' moments differ much from r²SCAN+rVV10's in the surface before the step, the path's start, the saddle and the path's end."], "states": {"about": "All of these are r²SCAN+rVV10's, unless a key names another method. An atom's number is its place in the cell, and a bonded neighbour is any atom within about 1.3 times the sum of the covalent radii, which at a saddle can be a mere contact. Energies count from the surface before the step, with any arriving gas far away. An imaginary wavenumber is from DFT's curvature along a direction that the optimiser's model gave, so its size is a lower limit. Atoms' moments are Hirshfeld's. Where a molecule has no bound empty level, its LUMO is a state of its box. A d band's centre is taken from 10 eV below the Fermi level to 5 eV above. The dipole is the whole cell's, and is positive where its positive end is on top.", "in_order": [{"state": "the surface before the step", "is": "a minimum", "bonded_neighbours_Å": {"Pd53": "9 Pd at 2.75 to 2.76"}, "bader_charges_e": {"Pd53": -0.04}, "moments_muB": {"cell": 25.02, "Pd53": 0.33}, "work_function_eV": 5.27, "d_band_centres_from_the_fermi_level_eV": {"Pd53": -1.94}, "cell's_moment_by_method_muB": {"r²SCAN+rVV10": 25.0, "rev-vdW-DF2": 0.0, "RPBE": 0.0}, "dipole_e_Å": 0.0}, {"state": "the arriving gas", "is": "a molecule of MoO₂Cl₂", "lengths_Å": {"Mo65–Cl69": 2.25}, "bonded_neighbours_Å": {"Mo65": "O66 1.68, O67 1.68, Cl69 2.25, Cl68 2.25", "Cl69": "Mo65 2.25"}, "bader_charges_e": {"Mo65": 2.46, "Cl69": -0.48}, "homo_lumo_gap_eV": {"r²SCAN+rVV10": 4.18}}, {"state": "the path's start", "is": "a minimum", "energy_eV": -1.67, "lengths_Å": {"Mo65–Cl69": 2.47, "Cl69–Pd53": 2.53}, "bonded_neighbours_Å": {"Pd53": "Cl69 2.53, 9 Pd at 2.73 to 2.81", "Mo65": "O67 1.69, O66 1.69, Cl68 2.46, Cl69 2.47, Pd54 2.49", "Cl69": "Mo65 2.47, Pd53 2.53, Pd58 2.55"}, "bader_charges_e": {"Pd53": 0.06, "Mo65": 2.29, "Cl69": -0.48, "sum over the atoms from the gas": -0.2}, "moments_muB": {"cell": 24.57, "Pd53": 0.29, "Mo65": -0.03, "Cl69": 0.04}, "work_function_eV": 5.85, "dipole_e_Å": -0.33, "other_bonds_since_the_reactants": "Pd50–Cl68, Pd54–Mo65, Pd55–Cl68 and Pd58–Cl69 formed"}, {"state": "the saddle", "is": "a saddle", "energy_eV": -1.66, "lengths_Å": {"Mo65–Cl69": 2.51, "Cl69–Pd53": 2.48}, "imaginary_wavenumber_per_cm": 29, "bonded_neighbours_Å": {"Pd53": "Cl69 2.48, 9 Pd at 2.72 to 2.81", "Mo65": "O67 1.69, O66 1.69, Cl68 2.42, Cl69 2.51, Pd54 2.49", "Cl69": "Pd53 2.48, Pd58 2.54, Mo65 2.51"}, "bader_charges_e": {"Pd53": 0.07, "Mo65": 2.29, "Cl69": -0.47, "sum over the atoms from the gas": -0.21}, "moments_muB": {"cell": 24.58, "Pd53": 0.29, "Mo65": -0.03, "Cl69": 0.04}, "work_function_eV": 5.85, "dipole_e_Å": -0.34, "other_bonds_since_the_reactants": "Pd50–Cl68, Pd54–Mo65 and Pd58–Cl69 formed"}, {"state": "the path's end", "is": "a minimum", "energy_eV": -2.13, "lengths_Å": {"Mo65–Cl69": 4.14, "Cl69–Pd53": 2.51}, "bonded_neighbours_Å": {"Pd53": "Cl69 2.51, 9 Pd at 2.75 to 2.80", "Mo65": "O67 1.69, O66 1.73, Cl68 2.32, Pd54 2.48, Pd50 2.72, Pd49 2.91", "Cl69": "Pd57 2.43, Pd58 2.46, Pd53 2.51"}, "bader_charges_e": {"Pd53": 0.1, "Mo65": 2.16, "Cl69": -0.4, "sum over the atoms from the gas": -0.37}, "moments_muB": {"cell": 24.63, "Pd53": 0.34, "Mo65": -0.04, "Cl69": 0.1}, "work_function_eV": 5.74, "dipole_e_Å": -0.28, "other_bonds_since_the_reactants": "Pd49–Mo65, Pd49–O66, Pd50–Mo65, Pd50–Cl68, Pd54–Mo65, Pd57–Cl69 and Pd58–Cl69 formed"}]}, "structures": {"about": "Positions in Å of the reacting groups and the atoms that hold them, with the vacuum along +z. The slab is periodic in its plane, so two bonded atoms may be printed a cell apart. The minima and saddles are r²SCAN+rVV10's.", "the path's start": "Pd49 0.01 6.31 12.75; Pd50 -1.36 8.69 12.76; Pd53 2.77 6.31 12.77; Pd54 1.40 8.73 12.71; Pd55 0.05 11.13 12.76; Pd57 5.55 6.33 12.70; Pd58 4.17 8.74 12.77; Mo65 1.28 8.72 15.20; O66 0.56 7.47 16.08; O67 1.97 9.90 16.19; Cl68 -0.81 9.98 14.87; Cl69 3.42 7.53 14.89", "the saddle": "Pd49 0.01 6.31 12.76; Pd50 -1.37 8.70 12.76; Pd53 2.77 6.29 12.76; Pd54 1.40 8.75 12.72; Pd55 0.03 11.13 12.75; Pd57 5.54 6.32 12.71; Pd58 4.16 8.73 12.78; Mo65 1.07 8.45 15.18; O66 0.46 6.99 15.77; O67 1.71 9.44 16.39; Cl68 -0.99 9.69 14.97; Cl69 3.37 7.49 14.85", "the path's end": "Pd49 0.01 6.27 12.79; Pd50 -1.39 8.77 12.78; Pd53 2.76 6.32 12.76; Pd54 1.38 8.76 12.73; Pd55 0.01 11.14 12.75; Pd57 5.54 6.32 12.75; Pd58 4.12 8.76 12.78; Mo65 0.26 8.27 14.89; O66 0.38 6.55 15.01; O67 1.32 9.06 15.94; Cl68 -1.92 8.91 15.35; Cl69 4.23 7.14 14.63"}, "notes_on_the_results": {"doubts": ["r²SCAN+rVV10 makes this slab magnetic, which is probably an artefact of the functional, and an adsorbate that quenches its moments pays for that.", "One of the potential's lowest adsorbed complexes reacted as DFT relaxed it, by this step or another, so there may be a way with no barrier, or a deeper well before the saddle."]}, "run_times": ["search for the step's paths with the learned potential PET-MAD and D3(BJ) (69 atoms): 1,500 s on 16 vCPUs (AMD EPYC).", "first guesses at the step's saddles with the learned potential PET-MAD and D3(BJ) (69 atoms): 243 s on 16 vCPUs (Intel Xeon).", "searches for saddles and their ends with a learned potential, and not DFT, 3 runs (69 atoms): 36 to 108 s each on one shared H100.", "turning groups about their bonds, with no energies: 3 s on 4 vCPUs (AMD EPYC).", "relaxations with a learned potential, and not DFT, 2 runs (69 atoms): 37 to 44 s each on one shared H100.", "checks of the proposed structures with the learned potential PET-MAD and D3(BJ), 2 runs (69 atoms): 19 to 65 s each on 8 vCPUs (AMD EPYC, Intel Xeon).", "r²SCAN+rVV10 relaxation in our DFT code, with the learned potential PET-MAD choosing the steps, 9 runs (64 to 69 atoms): 416 to 3,945 s each on 32 vCPUs (AMD EPYC, AMD EPYC 9755, Intel Xeon).", "r²SCAN+rVV10 single point in our DFT code, with a search for lower electronic states, 12 runs (64 to 69 atoms): 294 to 1,892 s each on 32 vCPUs (AMD EPYC, AMD EPYC 9755, Intel Xeon).", "r²SCAN+rVV10 relaxation of a molecule in our DFT code, with the learned potential PET-MAD choosing the steps (5 atoms): 17 s on 8 vCPUs (AMD EPYC).", "r²SCAN+rVV10 single point of a molecule in our DFT code, with a search for lower electronic states (5 atoms): 25 s on 8 vCPUs (AMD EPYC).", "r²SCAN+rVV10 search for saddles and their ends in our DFT code, with the learned potential PET-MAD choosing the steps (69 atoms): 11,685 s on 32 vCPUs (Intel Xeon).", "search for the lowest product with the learned potential PET-MAD and D3(BJ) (69 atoms): 160 s on 16 vCPUs (Intel Xeon).", "rev-vdW-DF2 single point in our DFT code, with a search for lower electronic states, 2 runs (64 to 69 atoms): 190 to 360 s each on 32 vCPUs (AMD EPYC, Intel Xeon).", "RPBE single point in our DFT code, with a search for lower electronic states, 2 runs (64 to 69 atoms): 373 to 440 s each on 32 vCPUs (AMD EPYC, Intel Xeon).", "rev-vdW-DF2 single point of a molecule in our DFT code, with a search for lower electronic states (5 atoms): 18 s on 8 vCPUs (AMD EPYC).", "RPBE single point of a molecule in our DFT code, with a search for lower electronic states (5 atoms): 9 s on 8 vCPUs (AMD EPYC).", "rev-vdW-DF2 single points on 3 structures in our DFT code, with a search for lower electronic states (69 atoms): 597 s on 32 vCPUs (Intel Xeon).", "RPBE single points on 3 structures in our DFT code, with a search for lower electronic states (69 atoms): 686 s on 32 vCPUs (AMD EPYC).", "r²SCAN+rVV10 force constants by finite differences in our DFT code, 4 runs (64 to 69 atoms): 441 to 4,122 s each on 32 vCPUs (AMD EPYC, AMD EPYC 9755).", "r²SCAN+rVV10 force constants by finite differences in our DFT code (5 atoms): 70 s on 8 vCPUs (AMD EPYC)."]}